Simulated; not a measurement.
{"formula": "RbLiNpO3", "space_group": "Cmcm", "property": "altermagnetism and spin splitting", "method": {"name": "r²SCAN+U (U = 1 eV on Np)", "program": "dft", "known_error": "Its classing of a given order agreed with a second analysis for all 137 antiferromagnets in our tests, and r²SCAN overstated the largest splitting by 40% in the one metal that we set against photoemission (Yang et al., arXiv:2405.12575)."}, "notes": ["These values belong to the calculated collinear order, which may well not be the real one, and another order would have others.", "The splittings leave out spin–orbit coupling, and are between each band and the same band of the other spin at its k-point. A mean splitting is over a mesh of 1,009 k-points that is skewed to keep off the planes where symmetry allows no splitting. Bands are paired in order of energy, which understates a splitting where they cross.", "The remaining notes are on the crystal's structure and ground state.", "The moments on neptunium are the spins alone, without the orbital moment, which opposes the spin and is usually as large or larger. The real moments on neptunium, and their order, may be quite different, or they may vanish.", "r²SCAN+U can choose the wrong magnetic order, or give one to a crystal that really has none."], "caution": "Some of these results are doubtful; see the notes after them.", "values": {"is_altermagnet": true, "largest_spin_moment_within_a_sphere_μB": 2.63, "wave_type": "d", "mean_splitting_in_the_top_1_eV_of_filled_states_eV": 0.001, "mean_splitting_in_the_bottom_1_eV_of_empty_states_eV": 0.002, "largest_splitting_in_those_filled_states_eV": 0.005, "is_clearly_below_other_sorts_of_order": false, "best_other_order_less_best_altermagnet_meV_per_magnetic_atom": 0.0}, "structure": {"cell": {"a": 3.548, "b": 12.343, "c": 8.965}, "sites": [["Rb", "4c", 0, 0.2671, 0.25], ["Li", "4c", 0, 0.5456, 0.25], ["Np", "4a", 0, 0, 0], ["O", "4c", 0, 0.9658, 0.25], ["O", "8f", 0, 0.3938, 0.5552]], "relaxed_in": "r²SCAN+U (U = 1 eV on Np)", "starting_structure": "a calculated one from the Alexandria database"}, "ground_state": {"method": "r²SCAN+U", "program": "dft", "energy_above_hull_meV_per_atom": 0, "magnetic_order": "antiferromagnetic"}, "repeats": [{"of": "an analysis of altermagnetism", "report": ["It gave no result. The electrons settled in another state when the bands were calculated."], "run_times": {"this_calculation": ["r²SCAN+U single point, 4 runs (12 atoms, spin-polarised): from 23 s (48 k-points, light settings) to 85 s (81 k-points) on 4 vCPUs (Intel Xeon), summing to 3.0 min.", "r²SCAN+U single point (12 atoms, 270 k-points, spin-polarised): 2.0 min on 16 vCPUs (Intel Xeon).", "r²SCAN+U search for the lowest filling of the orbitals, 2 runs (12 atoms, 20 k-points, spin-polarised, light settings): 26 s to 2.4 min each on 4 vCPUs (Intel Xeon)."]}}], "notes_on_the_results": {"notes": ["In the calculated order, spins are parallel out to 3.55 Å, and opposed in all of the Np–Np pairs at 4.48 Å and in all at 5.72 Å. The real crystal's pattern can be another.", "It is an altermagnet, of d-wave type. No translation or inversion takes one spin's atoms to the other's, but a twofold rotation does. So the two spins' bands are split, with a sign that changes across two surfaces through Γ. Of the orders that were searched, the best that isn't an altermagnet lies within 0.5 meV per Np of it, which is too close to rank. That compares the best order of each sort on the structure and k-points of the search's rougher runs, and so leaves out what each gains by relaxing. An order that alternates from cell to cell is no altermagnet. For each of the 5 distinct ways to double the cell, the one that is most like this order was also run, with no atom moved from this order's own relaxed structure. The lowest of those, which alternates across the (010) planes, lies within 0.5 meV per Np of it, which is too close to rank. The energy that is given for the best other order counts the lowest of the doubled cells too."]}, "run_times": {"this_property": ["r²SCAN+U single point with band energies (12 atoms, 270 k-points, bands at 504 k-points, spin-polarised): 2.1 min on 16 vCPUs (Intel Xeon).", "r²SCAN+U single point, 6 runs (spin-polarised): from 43 s (12 atoms, 192 k-points) to 1.8 min (24 atoms, 96 k-points) on 16 vCPUs (Intel Xeon), summing to 7.1 min.", "Together these used 2.5 vCPU-hours."]}}